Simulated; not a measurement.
{"formula": "MgSe", "space_group": "Fm-3m", "property": "point defect", "of": {"defect": "interstitial Li"}, "method": {"name": "r²SCAN supercell at one k-point, searched from several starting structures in PBEsol, corrected for its size, and set against HSE06's band edges", "program": "VASP 6.6.1, with our DFT code for the band edges and the permittivity, and pydefect 0.10.1 for the correction", "known_error": "This sort of defect wasn't checked systematically, but donors' levels deeper than 0.1 eV were 0.4 eV from measured ones on average, and anion vacancies' 0.6 eV; formation energies were 0.5 eV off for Schottky and Frenkel pairs, nearly all in halides, and a like calculation of neutral oxygen vacancies was 0.8 eV off."}, "notes": ["Charges from +1 to −1 were calculated, in a supercell of 54 atoms whose images lie 11.6 Å apart. There, at one mean-value k-point, away from Γ, VASP relaxed four defect structures with PBEsol, and then, with r²SCAN, the best at each charge that the defect held. A relaxation stops, often at its first step in the second functional, once it is predicted to gain under 4 meV more in the first or 8 meV in the second, and that gain is counted. One that runs out of steps may have up to 50 meV left. The size correction (after Kumagai and Oba) uses a static permittivity of 17.2.", "Aligned by the mean electrostatic potential, HSE06's valence-band top lies 0.32 eV below r²SCAN's, and its conduction-band bottom 0.11 eV below r²SCAN's, whose gap is 2.44 eV with the supercell's settings. Unless it is said below, a deep level stays put while those edges move, so its depth changes by that edge's shift.", "The remaining notes are on the crystal's structure and ground state.", "A real form can lie above another if it is made at high pressure or temperature. DFT can also misrank two forms, as r²SCAN puts rutile above anatase, and hcp Co above bcc.", "The gap in r²SCAN is typically 20 to 30% too narrow, by our tests."], "caution": "Some of these results are doubtful; see the notes after them.", "values": {"host_band_gap_eV": 2.66, "stable_charges": [1, 0], "transition_levels": [{"charges": "+1/0", "above_valence_band_eV": 2.64, "below_conduction_band_eV": 0.01, "kind": "shallow donor"}], "formation_energy_with_fermi_level_at_valence_band_top_eV": {"+1": -0.92, "0": 1.72}, "formation_energy_with_fermi_level_in_mid_gap_eV": 0.41, "growth_for_these_energies": {"favours_the_defect": "most", "chemical_potentials_from_elements_at_0_K_eV": {"Li": -0.68}, "in_equilibrium_with": ["elemental Mg", "solid Li₂Se from the Materials Project"]}}, "structure": {"cell": {"a": 5.473}, "sites": [["Mg", "4a", 0, 0, 0], ["Se", "4b", 0.5, 0.5, 0.5]], "relaxed_in": "r²SCAN", "starting_structure": "a measured one from the Crystallography Open Database"}, "ground_state": {"method": "r²SCAN", "program": "our DFT code", "energy_above_hull_meV_per_atom": 11, "magnetic_order": "none"}, "notes_on_the_results": {"notes": ["The level (+1/0) is shallow: no deeper state of its electron was found by a search that began in PBEsol, and a hydrogen-like model with a calculated band mass of 0.3 free-electron masses binds it by roughly 0.014 eV.", "At a charge of +1, it has 4 Se at 2.37 Å and 4 Mg at 2.64 Å.", "From its element at 0 K, whatever else that would form, it costs 0.68 eV less.", "With the Fermi level less than 0.92 eV above the valence-band top its energy is below zero, so it would form until it had pushed the Fermi level back.", "Only the nearest neighbours are listed, so longer bonds may be left out. HSE06 often makes so wide a gap too narrow, by a few tenths of an eV or, in the widest, by over 2 eV, so levels may lie further from one edge or both than is given, and one just inside the true gap may be missed. The edges' error also passes into the formation energies of charged states, and of those with a shallow or localised carrier.", "The remaining notes are on the crystal's structure and ground state.", "The crystal lies 11 meV per atom above another structure of this formula, one from the Materials Project in space group P6_3mc."]}, "run_times": {"this_property": ["Our DFT code, r²SCAN single point (2 atoms, 6×6×6 k-mesh): 4 s on 4 vCPUs (AMD EPYC).", "Our DFT code, HSE06 single point with band energies (2 atoms, 6×6×6 k-mesh, bands at 1 k-point): 6 s on 16 vCPUs (AMD EPYC).", "Our DFT code, r²SCAN single point with band energies (2 atoms, 432 k-points, bands at 4 k-points): 6 s on 4 vCPUs (AMD EPYC).", "Our DFT code, r²SCAN DFPT Γ-point phonons, permittivity and Born charges with their ground state (2 atoms, 6×6×6 k-mesh, further k-points of its own for the field's response): 9 s on 4 vCPUs (Intel Xeon).", "pydefect, finite-size charge corrections, 4 runs: 2 to 3 s each on 4 vCPUs (AMD EPYC), summing to 11 s.", "Its runs, timed or not, include those on the perfect crystal, and any on an element, but not those behind its hull of competing phases."]}}